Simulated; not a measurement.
{"formula": "C10H16MoN6", "space_group": "P-1", "property": "spin–orbit splittings at the band edges", "method": {"name": "r²SCAN with spin–orbit coupling", "program": "dft", "known_error": "In our tests on 11 semiconductors with no atom heavier than tellurium, r²SCAN's split-off energies were typically 5% under the measured ones (in Carrier and Wei, arXiv:cond-mat/0403409), while its gaps are usually too narrow, and its spin splittings have had only one test against measurement (Sakano et al., arXiv:1205.3005)."}, "notes": ["The bands, and so the gap, were made self-consistent with spin–orbit coupling, with no atom moved.", "The crystal has an inversion, which with time reversal keeps every level twofold, so no band's spins are split.", "Coordinates of k are in the reciprocal axes of the conventional cell."], "caution": "The crystal's structure or ground state is in some doubt; see the notes after the results.", "structure": {"cell": {"a": 7.182, "b": 8.2, "c": 10.488, "alpha": 106.12, "beta": 104.76, "gamma": 99.05}, "sites": [["Mo", "2i", 0.1252, 0.004, 0.465], ["C", "2i", 0.0262, 0.2319, 0.8814], ["C", "2i", 0.0227, 0.5967, 0.7443], ["C", "2i", 0.1147, 0.2779, 0.2721], ["C", "2i", 0.1148, 0.7705, 0.6276], ["C", "2i", 0.2326, 0.2286, 0.7556], ["C", "2i", 0.2408, 0.2626, 0.9776], ["C", "2i", 0.3343, 0.6072, 0.6592], ["C", "2i", 0.4001, 0.7425, 0.5916], ["C", "2i", 0.4554, 0.7347, 0.1088], ["C", "2i", 0.4639, 0.7563, 0.2616], ["N", "2i", 0.0415, 0.1817, 0.7396], ["N", "2i", 0.0615, 0.2019, 0.3731], ["N", "2i", 0.1951, 0.6877, 0.7197], ["N", "2i", 0.2224, 0.8078, 0.5498], ["N", "2i", 0.323, 0.1899, 0.6604], ["N", "2i", 0.3571, 0.3122, 0.893], ["H", "2i", 0.0435, 0.5342, 0.3347], ["H", "2i", 0.0261, 0.6475, 0.0946], ["H", "2i", 0.0602, 0.5838, 0.848], ["H", "2i", 0.0789, 0.8697, 0.1059], ["H", "2i", 0.0867, 0.1748, 0.1716], ["H", "2i", 0.2712, 0.3469, 0.3095], ["H", "2i", 0.2677, 0.1409, 0.9959], ["H", "2i", 0.2751, 0.3648, 0.0784], ["H", "2i", 0.2593, 0.4776, 0.5801], ["H", "2i", 0.3287, 0.634, 0.031], ["H", "2i", 0.3865, 0.8533, 0.3028], ["H", "2i", 0.3928, 0.632, 0.2695], ["H", "2i", 0.4499, 0.6852, 0.5029], ["H", "2i", 0.4558, 0.5936, 0.7392], ["H", "2i", 0.4552, 0.8599, 0.0887], ["H", "2i", 0.4759, 0.1501, 0.3311]], "relaxed_in": "r²SCAN+rVV10", "starting_structure": "a measured one from the Crystallography Open Database"}, "values": {"r²SCAN_gap_without_the_coupling_eV": 1.53, "r²SCAN_gap_with_the_coupling_eV": 1.53, "valence_top_at": "zone-boundary point k = (−0.5, 0.5, 0.5)", "conduction_bottom_at": "zone-boundary point k = (−0.5, 0.5, 0.5)", "valence_spin_splitting_meV": 0, "valence_spin_splitting_coefficient_α_eV_Å": 0, "conduction_spin_splitting_meV": 0, "conduction_spin_splitting_coefficient_α_eV_Å": 0}, "ground_state": {"method": "r²SCAN+rVV10", "program": "dft", "energy_above_hull_meV_per_atom": 215, "magnetic_order": "none"}, "notes_on_the_results": {"notes": ["Without the coupling, neither edge is a threefold level that lies clear of the other bands, so no split-off energy is given.", "The remaining notes are on the crystal's structure and ground state.", "In our tests on crystals of molecules, so narrow a gap in r²SCAN+rVV10 was typically 25 to 40% narrower than HSE06's."]}, "run_times": {"this_property": ["r²SCAN single point, 2 runs (66 atoms): 12 s (20 k-points) and 15 s (80 k-points) on 16 vCPUs.", "r²SCAN single point with band energies, 3 runs (66 atoms, 20 k-points): from 12 s (bands at 32 k-points) to 37 s (bands at 85 k-points) on 16 vCPUs, summing to 64 s.", "r²SCAN+SOC single point with band energies (66 atoms, 20 k-points, with a search for the band edges over many further k-points): 23 s on 16 vCPUs (AMD EPYC).", "Together these used 30 vCPU-minutes."]}}